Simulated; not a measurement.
{"formula": "YCuAu", "space_group": "Cmcm", "property": "Mössbauer parameters", "of": {"nucleus": "197Au"}, "method": {"name": "r²SCAN", "program": "dft", "known_error": "Those of linear gold(I) were 11 to 38% too small, and those of square-planar gold(III) up to 1.9 mm/s off, most of all where the measured one is near zero."}, "notes": ["Spin–orbit coupling is left out, which can move the gradients at and beside Au. In our tests it moved some heavy elements' by next to nothing, and Bi's in Bi₂Se₃ by over half.", "The line was fitted to shifts from −1.47 to +2.45 mm/s, so one outside that range may be further off."], "values": {"sites": {"Au": {"isomer_shift_mm_per_s": null, "quadrupole_splitting_mm_per_s": -1.92, "Vzz_1e21_V_per_m2": -18.1, "asymmetry": 0.01, "Vzz_axis": "along b (towards a neighbouring Cu)"}}}, "structure": {"cell": {"a": 3.683, "b": 16.456, "c": 3.889}, "sites": [["Y", "4c", 0, 0.1138, 0.25], ["Cu", "4c", 0, 0.4595, 0.25], ["Au", "4c", 0, 0.2981, 0.25]], "relaxed_in": "r²SCAN", "starting_structure": "a calculated one from the Alexandria database"}, "ground_state": {"method": "r²SCAN", "program": "dft", "energy_above_hull_meV_per_atom": 68, "magnetic_order": "none"}, "notes_on_the_results": {"notes": ["The parameters are for atoms at rest. Velocities are for the γ ray of 77.3 keV. The splitting has the sign of eQVzz, for the ground level's tabulated quadrupole moment Q of +547 mb (Stone, IAEA, INDC(NDS)-0833, 2021).", "At Au the isomer shift comes out as +5.17 mm/s.", "By Löwdin's projections in the DFT code, Au's d orbitals hold 9.65 electrons, and dxy + dx²−y² − (dxz + dyz)/2 − dz² is +0.02, with z along the axis of Vzz. These counts move charge from anions to cations, so they compare only between sites with like neighbours, and to about 0.03 electron. A positive imbalance makes Vzz more positive, but uneven p orbitals, which aren't counted, often outweigh it.", "The isomer shift is against a source in Pt, from the density at the nucleus by a straight line that is fitted to the measured shifts of 12 sites. It misses those by nearly a fifth of their range, so the shift isn't given as a value."]}, "run_times": {"this_property": ["r²SCAN single point with electric field gradients (6 atoms, 3,500 k-points): 4.0 min on 4 vCPUs (Intel Xeon).", "r²SCAN single point with electric field gradients on a coarser k-mesh as a check (6 atoms, 1,600 k-points): 57 s on 4 vCPUs (Intel Xeon).", "r²SCAN single point (6 atoms, 720 k-points): 23 s on 4 vCPUs (AMD EPYC).", "Together these used 21 vCPU-minutes."]}}